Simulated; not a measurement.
{"formula": "Sc3IrPd2", "space_group": "P4/mmm", "property": "relaxed structure and formation energy", "method": {"name": "r²SCAN", "program": "dft", "known_error": "On alloys and other crystals with few anions or none in our tests, it missed measured formation enthalpies by 0.05 eV per atom and volumes by 1.5% on average. Its competing phases and elements may have used any of our builds. Put on one zero, their energies agreed within 0.13 meV per atom in nine of ten, but about one magnetic run in fifty ended in another state."}, "notes": ["A learned potential took the relaxation's first steps, and DFT finished it. No distortion of lower symmetry was looked for, except any that an order of spins or orbitals brings, so the crystal may be unstable against one.", "The values with spin–orbit coupling rest on a further run, with no atom moved. All the others leave it out.", "The hull is built from a list of measured and predicted phases of these elements, in the same method. Most of those were relaxed by a learned potential and then loosely by DFT, which in a few left the potential's cell as it was.", "In our tests the cohesive energies of 22 transition metals missed by 0.4 eV per atom on average, and a compound carries its elements' errors in proportion.", "The states at the Fermi level are averaged over about 0.1 eV.", "A label such as Sc1 counts that element's sites, in the structure's order.", "The formation energy is relative to hcp Sc (ferromagnetic in r²SCAN, unlike the real metal; the moments lower that metal by about 40 meV per Sc atom), fcc Ir and fcc Pd (ferromagnetic in r²SCAN, unlike the real metal; the moments lower that metal by about 10 meV per Pd atom).", "Our list of phases has no other structure of this formula, so none was compared."], "values": {"formation_energy_eV_per_atom": -0.984, "energy_above_hull_meV_per_atom": 13, "cohesive_energy_eV_per_atom": 5.55, "band_gap_eV": 0.0, "states_at_fermi_level_per_eV_per_atom": 0.52, "unenhanced_sommerfeld_coefficient_mJ_per_K2_per_mol_of_atoms": 1.24, "density_g_per_cm3": 8.59, "volume_Å3_per_atom": 17.4, "magnetic_order": "none", "formation_energy_with_spin_orbit_eV_per_atom": -0.975, "band_gap_with_spin_orbit_eV": 0.0, "states_at_fermi_level_with_spin_orbit_per_eV_per_atom": 0.52, "dimensions_of_bonding": 3, "is_polar": false, "nearest_neighbours_Å": {"Sc–Ir": 2.8, "Sc–Pd": 2.84}, "neighbours": {"Sc1": "8 Pd at 2.84 Å and 6 Sc (4 at 3.21 and 2 at 3.44 Å)", "Sc2": "4 Ir at 2.80 Å, 4 Pd at 2.86 Å and 6 Sc (4 at 3.21, 1 at 3.27 and 1 at 3.44 Å)", "Ir": "8 Sc at 2.80 Å and 4 Ir at 3.21 Å", "Pd": "8 Sc (4 at 2.84 and 4 at 2.86 Å) and 4 Pd at 3.21 Å"}, "shortest_distances_of_other_pairs_Å": {"Ir–Pd": 3.37}, "lowest_mixture_of_other_formulas": [{"formula": "Sc2IrPd", "space_group": "Fm-3m", "share_of_atoms": 0.667, "formation_energy_eV_per_atom": -1.041, "structure_is_from": "the Materials Project"}, {"formula": "ScPd", "space_group": "Pm-3m", "share_of_atoms": 0.333, "formation_energy_eV_per_atom": -0.908, "structure_is_from": "the Materials Project"}], "energy_above_that_mixture_meV_per_atom": 13}, "structure": {"cell": {"a": 3.209, "c": 10.141}, "sites": [["Sc", "1a", 0, 0, 0], ["Sc", "2g", 0, 0, 0.3389], ["Ir", "1d", 0.5, 0.5, 0.5], ["Pd", "2h", 0.5, 0.5, 0.1678]], "relaxed_in": "r²SCAN", "before_relaxation": {"source": "a guess, made by putting other elements into another crystal's structure, and relaxing or resizing it with learned potentials", "space_group": "P4/mmm", "cell": {"a": 3.23, "c": 10.044}, "sites": [["Sc", "1a", 0, 0, 0], ["Sc", "2g", 0, 0, 0.3381], ["Ir", "1d", 0.5, 0.5, 0.5], ["Pd", "2h", 0.5, 0.5, 0.1655]]}}, "notes_on_the_results": {"notes": ["The relaxed crystal is itself among the listed phases, one built by analogy with a form of IrPd₂Be₃.", "Weak moments appear on a coarse mesh of k-points, but not on the finest."]}, "run_times": {"relaxation_and_ground_state": ["The learned potential PET-MAD, first guess at the structure, which DFT may not use (6 atoms): 8 s on 4 vCPUs (AMD EPYC).", "r²SCAN single point, 11 runs: from 7 s (6 atoms, 324 k-points, light settings) to 49 s (12 atoms, 200 k-points, spin-polarised, light settings) on 4 vCPUs, summing to 3.6 min.", "r²SCAN single point (12 atoms, 200 k-points, spin-polarised, light settings): 12 s on 16 vCPUs (AMD EPYC).", "r²SCAN relaxation, 4 runs (6 atoms): from 9 s (384 k-points, spin-polarised, 4 steps) to 31 s (864 k-points, spin-polarised, 6 steps) on 16 vCPUs (AMD EPYC), summing to 68 s.", "r²SCAN single point with band energies (6 atoms, 432 k-points, bands at 207 k-points): 18 s on 4 vCPUs (Intel Xeon).", "r²SCAN single point with density of states (6 atoms, 243 k-points, 1,944-point k-mesh for the density of states): 10 s on 4 vCPUs (Intel Xeon).", "r²SCAN+SOC single point with density of states (6 atoms, 243 k-points, 1,944-point k-mesh for the density of states): 14 s on 16 vCPUs (AMD EPYC).", "Together these used 42 vCPU-minutes."]}}